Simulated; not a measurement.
{"formula": "Ba2Zr3O8", "space_group": "C2/m", "property": "Seebeck coefficient against doping and temperature", "of": {"carriers": "electrons"}, "method": {"name": "Boltzmann equation at a constant relaxation time, on r²SCAN's bands with spin–orbit coupling", "program": "The DFT code and BoltzTraP2 26.3.1", "known_error": "In our only tests with gaps over 1 eV in r²SCAN, on three oxides and TiCoSb, whose gaps reach 2.2 eV, it fell short of all 14 measured coefficients, typically by a third."}, "notes": ["BoltzTraP2 interpolated the bands from 293 k-points that symmetry leaves distinct, and misses further points near the edges by about 1 meV.", "Each mass is that of one parabolic band with as many electrons and the same conductivity or Seebeck coefficient.", "The values without an axis are for grains of all orientations side by side. In so low a symmetry the axes are the conductivity's principal ones, which are found anew at each doping and temperature.", "While one sign of carrier conducts, the coefficient depends on how the relaxation time changes with energy, and not on its length. The second set of values has scattering in proportion to the density of states, which in doped crystals missed measurements by more, nearly always falling short, and sometimes had the wrong sign.", "Doping only moves the Fermi level in the static crystal's bands, which is crude at 10²¹ per cm³. Phonon drag and polarons are left out, and whether the crystal can be so doped or so heated isn't calculated.", "The remaining notes are on the crystal's structure and ground state.", "The gap in r²SCAN is typically 20 to 30% too narrow, by our tests."], "structure": {"cell": {"a": 12.541, "b": 6.629, "c": 5.563, "beta": 110.55}, "sites": [["Ba", "4i", 0.2814, 0, 0.8352], ["Zr", "2a", 0, 0, 0], ["Zr", "4h", 0, 0.2618, 0.5], ["O", "4i", 0.0912, 0, 0.4027], ["O", "4i", 0.3992, 0, 0.5273], ["O", "8j", 0.0957, 0.2146, 0.8858]], "relaxed_in": "r²SCAN", "starting_structure": "a guess, made by putting other elements into a known structure and scaling its cell"}, "values": {"net_doping_per_cm3": [1e+18, 1e+19, 1e+20, 1e+21], "seebeck_coefficient_microvolt_per_K": {"300 K": [-584, -386, -194, -75], "600 K": [-685, -487, -294, -136], "900 K": [-749, -550, -354, -175]}, "seebeck_coefficient_with_scattering_by_density_of_states_microvolt_per_K": {"300 K": [-542, -345, -154, -8], "600 K": [-618, -420, -225, -66], "900 K": [-678, -479, -284, -116]}, "seebeck_coefficient_by_axis_microvolt_per_K": {"best conducting": {"300 K": [-575, -377, -184, -105], "600 K": [-656, -458, -263, -173], "900 K": [-792, -593, -396, -207]}, "second": {"300 K": [-604, -407, -218, -48], "600 K": [-731, -533, -339, -99], "900 K": [-712, -514, -318, -140]}, "third": {"300 K": [-575, -377, -186, -61], "600 K": [-664, -466, -272, -103], "900 K": [-712, -514, -317, -130]}}, "conductivity_over_relaxation_time_1e18_per_ohm_m_s": {"300 K": [0.018, 0.18, 1.8, 14], "600 K": [0.016, 0.16, 1.5, 13], "900 K": [0.014, 0.14, 1.4, 12]}, "conductivity_over_relaxation_time_by_axis_1e18_per_ohm_m_s": {"best conducting": {"300 K": [0.028, 0.28, 2.7, 18], "600 K": [0.021, 0.21, 2.1, 20], "900 K": [0.019, 0.19, 1.9, 20]}, "second": {"300 K": [0.015, 0.15, 1.6, 17], "600 K": [0.017, 0.17, 1.8, 14], "900 K": [0.016, 0.16, 1.6, 12]}, "third": {"300 K": [0.01, 0.1, 0.98, 6.8], "600 K": [0.0081, 0.081, 0.78, 5.9], "900 K": [0.0062, 0.062, 0.61, 4.8]}}, "fermi_level_above_the_conduction_band_bottom_eV": {"300 K": [-0.12, -0.05, 0.02, 0.15], "600 K": [-0.29, -0.17, -0.04, 0.13], "900 K": [-0.48, -0.3, -0.12, 0.09]}, "conductivity_mass_in_electron_masses": {"300 K": [1.6, 1.6, 1.6, 2.0], "600 K": [1.8, 1.8, 1.8, 2.1], "900 K": [2.0, 2.0, 2.1, 2.3]}, "seebeck_mass_in_electron_masses": {"300 K": [2.0, 2.0, 2.0, 2.6], "600 K": [2.2, 2.2, 2.2, 2.7], "900 K": [2.4, 2.4, 2.4, 2.6]}, "highest_power_factor_over_relaxation_time_1e10_W_per_m_K2_s": {"300 K": 7.8, "600 K": 25, "900 K": 38}, "doping_at_that_power_factor_per_cm3": {"300 K": 1e+21, "600 K": 1e+21, "900 K": 1e+21}, "seebeck_coefficient_at_that_power_factor_microvolt_per_K": {"300 K": -75, "600 K": -136, "900 K": -175}, "with_a_coefficient_of_at_least_100_microvolt_per_K": {"highest_power_factor_over_relaxation_time_1e10_W_per_m_K2_s": {"300 K": 7.0}, "doping_at_that_power_factor_per_cm3": {"300 K": 2e+20}, "seebeck_coefficient_at_that_power_factor_microvolt_per_K": {"300 K": -145}}, "gap_of_these_bands_eV": 4.4}, "ground_state": {"method": "r²SCAN", "program": "dft", "energy_above_hull_meV_per_atom": 91, "magnetic_order": "none"}, "notes_on_the_results": {"notes": ["The bands have a gap of 4.40 eV, against a gap of 4.40 eV without spin–orbit coupling.", "Within 0.3 eV of their bottom, the conduction bands have minima at the zone-boundary point k = (0, 0, 0.5) (one valley) and at a point near k = (0.03, 0, 0.36) (2 valleys, 0.20 eV higher). Here k is in the reciprocal axes of the conventional cell. Valleys with a barrier of under 15 meV between them count as one.", "The highest power factor is sought among the dopings of 10¹⁷ to 10²¹ per cm³ that give the coefficient the carriers' own sign, and leave the Fermi level within 0.5 eV of the gap. At 300, 600 and 900 K it is still rising at one of those limits. At 300 K its coefficient is under 100 μV/K in size, so the carriers' own conduction of heat would leave a poor thermoelectric."]}, "run_times": {"this_property": ["r²SCAN+SOC single point with band energies, 2 runs (13 atoms, 48 k-points): 20 s (bands at 55 k-points) and 69 s (bands at 278 k-points) on 16 vCPUs (AMD EPYC).", "BoltzTraP2, band interpolation and Boltzmann transport (13 atoms, 15 bands, 293 irreducible k-points): 7 s on 4 vCPUs (Intel Xeon).", "BoltzTraP2, band interpolation and search for valleys (13 atoms, 15 bands, 293 irreducible k-points): 3 s on 4 vCPUs (Intel Xeon).", "Together these used 24 vCPU-minutes."]}}